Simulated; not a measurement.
{"formula": "KSn2", "space_group": "P6_3/mmc", "property": "optical response and colour of a metal", "method": {"name": "r²SCAN", "program": "dft", "known_error": "In our tests on 21 metals, its reflectance near 633 nm missed the measured one by 4 percentage points in the median, but by 19 to 28 in copper, TiN and AuAl₂, and in an earlier test by 38 in VN."}, "notes": ["The spectrum is that of independent particles, without local fields or spin–orbit coupling. The free electrons' damping isn't calculated, but taken as 0.1 eV. The transitions between bands are smeared by 0.1 eV, and their lifetimes, which would smooth peaks and dips, are left out.", "A reflectance is a flat surface's at normal incidence, and the colour is that of its mirror reflection in daylight. They and ε are means over polarisations. The film is free-standing and has that mean ε, and the sunlight is AM1.5G. The sphere is far smaller than the wavelength, and a value for a range is a mean over photon energy.", "The lowest plasmon is taken as the first energy at which ε₁ rises through zero with an ε₂ under 2, or under 5 if that zero is sharp. The strongest peak of energy loss can lie far higher. Over 8 eV ε₁ often grazes zero, so the plasmon can be many eV wide, and another zero could have counted. Its energy hasn't been tested against measurement.", "The remaining notes are on the crystal's structure and ground state.", "A real form can lie above another if it is made at high pressure or temperature. DFT can also misrank two forms, as r²SCAN puts rutile above anatase, and hcp Co above bcc."], "caution": "The crystal's structure or ground state is in some doubt; see the notes after the results.", "structure": {"cell": {"a": 6.43, "c": 10.438}, "sites": [["K", "4f", "1/3", "2/3", 0.0655], ["Sn", "2a", 0, 0, 0], ["Sn", "6h", 0.8317, 0.6634, 0.25]], "relaxed_in": "r²SCAN", "starting_structure": "a calculated one from the Materials Project"}, "values": {"unscreened_plasma_energy_of_free_electrons_eV": 5.09, "least_unscreened_plasma_energy_over_polarisations_eV": 4.76, "polarisation_of_plasmon_and_onset": "none, as they are those of the mean ε", "lowest_plasmon_eV": 11.62, "interband_onset_eV": null, "reflectance_percent": {"450 nm": 64, "550 nm": 66, "633 nm": 68, "650 nm": 70}, "permittivity_at_633_nm": {"ε1": -11, "ε2": 13}, "interband_ε2": {"0.5 eV": 75, "0.75 eV": 60, "1 eV": 36, "1.25 eV": 27, "1.5 eV": 20, "2 eV": 13, "3 eV": 6.4, "5 eV": 3.9}, "plasmonic_quality_−ε1/ε2_at_633_nm": 0.82, "colour_CIELAB": {"L*": 85, "a*": 1, "b*": 2, "C*": 2}, "sunlight_absorbed_by_an_opaque_piece_percent": 29, "daylight_through_a_10_nm_film_percent": 30, "width_of_hyperbolic_range_eV": 0.0, "absorption_of_a_small_sphere_in_water_um2_per_um3": {"400 to 700 nm": 23, "700 to 1350 nm": 3.8}, "mean_interband_ε2_from_800_to_2500_nm": 41}, "ground_state": {"method": "r²SCAN", "program": "dft", "energy_above_hull_meV_per_atom": 57, "magnetic_order": "none"}, "notes_on_the_results": {"notes": ["The free electrons' plasma energy is 5.09 eV (5.2 across c and 4.8 along c). With the transitions between bands, the lowest plasmon lies at 11.62 eV, where the mean ε₁ rises through zero and ε₂, with the free electrons' part, is 0.18.", "The mean ε₂ of the transitions between bands is already over 1 at 0.3 eV, the lowest energy that is looked at, so no onset is given. A clear window, in which it stays under 1 just above the plasmon, is looked for only where the plasmon lies under 5 eV.", "At 633 nm, by axis, ε is −12 + 11i across c and −7.1 + 18i along c. Depending on the polarisation, it reflects 72% across c and 61% along c, a contrast of 11 points.", "The absorption of a small sphere of it in water has no strong, clear peak between 0.5 and 5 eV, but rises to 130 μm² per μm³ by 5 eV. The sphere's plasmon needs ε₁ near −3.5 and a small ε₂.", "The remaining notes are on the crystal's structure and ground state.", "Another structure of this formula, one from our own calculations in space group C2/m, lies 35 meV per atom below the crystal."]}, "run_times": {"this_property": ["r²SCAN single point with independent-particle optics (12 atoms, 245 k-points, 101 empty bands): 44 min on 4 vCPUs (AMD EPYC)."]}}